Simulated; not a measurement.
{"formula": "Cu2O", "space_group": "Pn-3m", "property": "band gap's change with temperature", "method": {"name": "the non-adiabatic theory of Allen, Heine and Cardona, with r²SCAN's electrons and harmonic phonons from displaced atoms in a supercell, and a learned potential's thermal expansion", "program": "VASP 6.6.1, with our DFT code for the Born charges, the electronic permittivity and the expansion's effect on the gap; UPET 0.3.1 for the learned potentials; phonopy 4.13.0 to test the phonons; and our own scripts for the force constants, the longest polar waves, Fröhlich's estimate and the expansion", "known_error": "In our tests on tetrahedral group IV, III–V and II–VI semiconductors, 12 slopes near 300 K were typically 12% off measurement, mostly too gentle, and 15 zero-point shifts 40% off (most against the values in Miglio et al., arXiv:2011.12765), mostly too large in size, but other crystals may err far more: in LiH the method missed nearly all of the gap's measured fall from 0 to 300 K."}, "notes": ["Each shift, and each change of the cell, is from the static crystal, whose atoms are at rest. A band edge's shift is positive upward in energy. The edges' wave vectors are the ground state's, and a real or warm crystal may order its valleys otherwise. Excitons, spin–orbit coupling and the phonons' anharmonicity are left out.", "The thermal expansion is by the quasi-harmonic approximation to first order, in the learned potential PET-MAD, on a structure that the potential relaxed and DFT didn't. Its strains are put on the cell that is given, and DFT gives their effect on the gap.", "Such potentials' expansions are typically 10 to 20% off measurement, and sometimes far more.", "The phonons were calculated in one supercell, of 96 atoms and with one wave vector for its electrons, and interpolated to a mesh of 22×22×22, with a correction for longer polar waves.", "The real gap of some compounds of Cu widens with warming. If this is such a crystal, even the slope's sign may be wrong. After our tests, and with our DFT code, this method gave PbTe +0.03 meV/K in all and −0.08 at a fixed lattice, against a measured +0.3 to +0.5 (quoted in arXiv:1809.02643).", "Fröhlich's binding, αħω, is what the field of the polar phonons alone would give a carrier at its band edge, and is only for comparison. Its mass is the square of the mean of √m over directions and over the edge's bands, a polar phonon's energy from the edge.", "The gap at 300 K is the ground state's gap plus the shift, so it has that gap's error.", "The remaining notes are on the crystal's structure and ground state.", "r²SCAN binds monovalent Cu in oxides too weakly against divalent Cu and the metal, by about 0.1 eV for each Cu atom in our test against measurement. So it makes Cu₂O unstable against CuO and Cu, though the real one is stable.", "r²SCAN puts Cu's and Ag's filled d levels too high, so such a compound's gap is typically 0.8 to 1.5 eV too narrow, and can close."], "caution": "Some of these results are doubtful; see the notes after them.", "values": {"slope_at_300_K_meV_per_K": -0.26, "zero_point_shift_meV": -63, "shift_at_300_K_meV": -122, "change_from_0_to_300_K_meV": -59, "band_gap_at_300_K_in_r²SCAN_eV": 0.67, "by_vibrations_at_a_fixed_lattice": {"slope_at_300_K_meV_per_K": -0.26, "zero_point_shift_meV": -47, "shift_at_300_K_meV": -108}, "by_thermal_expansion": {"slope_at_300_K_meV_per_K": 0.0, "zero_point_shift_meV": -15, "shift_at_300_K_meV": -13}, "valence_edge_at_a_fixed_lattice": {"at": "Γ", "slope_at_300_K_meV_per_K": -0.31, "zero_point_shift_meV": -4, "shift_at_300_K_meV": -85}, "conduction_edge_at_a_fixed_lattice": {"at": "Γ", "slope_at_300_K_meV_per_K": -0.57, "zero_point_shift_meV": -51, "shift_at_300_K_meV": -193}, "frohlich_coupling": {"hole": 0.21, "electron": 0.19}, "frohlich_binding_meV": {"hole": 11, "electron": 10}, "frohlich_mass_m_e": {"hole": 1.1, "electron": 0.93}, "mean_electronic_permittivity": 8.3, "mean_static_permittivity": 9.2, "mean_polar_phonon_meV": 52, "mean_phonon_meV": 34, "rms_displacement_along_one_axis_pm": {"O": {"0 K": 6.3, "300 K": 19.6}, "Cu": {"0 K": 5.9, "300 K": 19.4}}, "volume_change_in_a_learned_potential_percent": {"0 K": 0.67, "300 K": 0.57}}, "measured": ["The measured band gap is 2.17 eV, the limit of the yellow exciton series, at 0.038 K, by photoluminescence excitation spectroscopy, on a natural crystal, taken here to be of the form with space group Pn-3m (Versteegh et al., arXiv:2105.07942, 2021).", "A measured gap includes the effects of vibrations and of spin–orbit coupling, which usually narrow it, and an optical one is lower again by the exciton's binding. Where the gap is indirect, a value that isn't said to be direct or indirect may be the lowest direct gap.", "Measured: band gap 2.17 eV (300 K, direct).", "Measured: band gap 2.17 eV (cubic, 298 K).", "Measured: band gap 2.1 eV (cuprite).", "Measured: electronic permittivity 6.25.", "Measured: electronic permittivity 6.46.", "Measured: static permittivity 7.5.", "Measured: static permittivity 7.6 (cuprite, at 1 MHz).", "Measured: static permittivity 7.2."], "structure": {"origin_choice": 2, "cell": {"a": 4.246}, "sites": [["Cu", "4b", 0, 0, 0], ["O", "2a", 0.25, 0.25, 0.25]], "relaxed_in": "r²SCAN", "starting_structure": "a measured one from the Crystallography Open Database"}, "ground_state": {"method": "r²SCAN", "program": "our DFT code", "energy_above_hull_meV_per_atom": 27, "band_gap_eV": 0.79, "magnetic_order": "none"}, "notes_on_the_results": {"notes": ["The crystal distorts, or has imaginary modes at rest or under a slight strain, in the learned potential PET-OMAD, which relaxes the structure in place of DFT.", "A check by a second learned potential gave no usable result.", "Halving that mesh moves the shifts at 0 and 300 K by 1 and 2 meV, and the slope by 0.00 meV/K.", "A few long sound waves come out imaginary or next to zero from the interpolation, and the imaginary ones are left out.", "O and Cu move so far that anharmonicity, which is left out, probably matters at 300 K.", "In VASP's runs for the vibrations, the gap between the wave vectors of the ground state's edges is 0.79 eV before any shift."]}, "run_times": {"this_property": ["Our DFT code, r²SCAN DFPT permittivity and Born charges with their ground state (6 atoms, 500 k-points, 1,152-point k-mesh for the field's response in a reduced basis): 3.4 min on 4 vCPUs (AMD EPYC).", "The learned potential PET-OMAD, relaxation, and quasi-harmonic phonons in supercells (6-atom unit cell): 46 s on 4 vCPUs (AMD EPYC).", "The learned potential PET-MAD, relaxation, and quasi-harmonic phonons in supercells (6-atom unit cell): 52 s on 4 vCPUs (AMD EPYC).", "Our DFT code, r²SCAN single point, 4 runs (6 atoms, 500 k-points): 2 to 3 s each on 4 vCPUs (AMD EPYC), summing to 11 s.", "Our DFT code, r²SCAN single point with band energies, 4 runs (6 atoms, 250 k-points, bands at 19 k-points): 2 to 4 s each on 4 vCPUs, summing to 13 s.", "The learned potential PET-OMat, relaxation, and quasi-harmonic phonons in supercells (6-atom unit cell): 42 s on 4 vCPUs (AMD EPYC)."]}}